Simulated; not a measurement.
{"formula": "SrCu2Sn2", "space_group": "I4/mmm", "property": "plasma frequency and Fermi velocity", "method": {"name": "r²SCAN", "program": "The DFT code and BoltzTraP2 26.3.1", "known_error": "In our tests on 28 metals, its plasma frequencies missed the measured ones by 13% in the median and were mostly too high, most of all in the magnets Fe and FeSn, at 1.7 and 2.6 times the measured."}, "notes": ["BoltzTraP2 interpolated the bands from 180 irreducible k-points. The sums over the Fermi surface are at 300 K, without spin–orbit coupling. The plasma frequency is Drude's, unscreened. All electrons are taken to have one mean free path λ, which isn't calculated. Correlations that make electrons heavier are left out."], "values": {"plasma_frequency_eV": 5.69, "rms_fermi_velocity_1e5_m_per_s": 9.41, "resistivity_times_mean_free_path_1e-16_ohm_m2": 14.6, "lowest_plasma_frequency_eV": 5.26, "highest_plasma_frequency_eV": 6.45, "resistivity_times_mean_free_path_along_best_axis_1e-16_ohm_m2": 12.5, "resistivity_times_mean_free_path_along_worst_axis_1e-16_ohm_m2": 15.9}, "structure": {"cell": {"a": 4.523, "c": 10.979}, "sites": [["Sr", "2a", 0, 0, 0], ["Cu", "4d", 0, 0.5, 0.25], ["Sn", "4e", 0, 0, 0.3674]], "relaxed_in": "r²SCAN", "starting_structure": "a calculated one from the Open Quantum Materials Database"}, "ground_state": {"method": "r²SCAN", "program": "dft", "energy_above_hull_meV_per_atom": 25, "magnetic_order": "none"}, "notes_on_the_results": {"notes": ["The plasma frequency is 5.26 eV in the ab plane and 6.45 along c, with a root mean square of 5.69. On their own k-mesh, these sums have 0.31 states per eV and atom at the Fermi level.", "The resistivity times λ is 15.9 × 10⁻¹⁶ Ω m² in the ab plane and 12.5 along c, with a harmonic mean of 14.6.", "The remaining notes are on the crystal's structure and ground state.", "The crystal lies 25 meV per atom above another structure of this formula, one from the Materials Project in space group C2/m."]}, "run_times": {"this_property": ["r²SCAN single point with band energies, 3 runs (5 atoms, 400 k-points): from 16 s (bands at 66 k-points) to 37 s (bands at 320 k-points) on 4 vCPUs (Intel Xeon), summing to 78 s.", "BoltzTraP2, band interpolation and Boltzmann transport, 2 runs (5 atoms, 3 bands): 7 s (180 irreducible k-points) and 8 s (66 irreducible k-points) on 4 vCPUs (AMD EPYC).", "Together these used 6.2 vCPU-minutes."]}}